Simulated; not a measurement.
{"formula": "AgBiCuF6", "space_group": "C2/c", "property": "infrared spectrum", "method": {"name": "r²SCAN, from the harmonic vibrations at Γ and the Born charges, with those charges from Berry phases, and with the electronic permittivity in HSE06", "program": "dft", "known_error": "In our tests of r²SCAN on 200 measured infrared and Raman lines of 41 crystals, half of the frequencies were within 1.6% and nine in ten within 7%, soft ones worst, but no intensity was compared with a measurement; none of those tests was on a magnet."}, "notes": ["In our tests HSE06's electronic permittivity was 5% below the measured one in MnO, and 7 to 25% below PBEsol+U's in four oxides.", "By symmetry, the optical modes are 11Ag + 13Bg, seen in Raman spectra alone; and 13Au + 14Bu, seen in infrared spectra alone.", "Only a few kinds of bond are examined in naming a mode's motion, so it may also stretch others.", "The lines are at their harmonic, transverse frequencies, and a negative one is imaginary. Stability away from Γ wasn't calculated. Intensities are areas, averaged over directions and for a mole of the formula as it's written. A relative one has the largest as 100, and is null where symmetry forbids the line. Brackets give the direction of the field that is absorbed. Only the main shares of the kinetic energy are given.", "The values leave out spin–orbit coupling.", "The remaining notes are on the crystal's structure and ground state.", "r²SCAN can choose the wrong magnetic order, or give one to a crystal that really has none."], "caution": "Some of these results are doubtful; see the notes after them.", "structure": {"cell": {"a": 5.867, "b": 10.082, "c": 9.24, "beta": 90.65}, "sites": [["Ag", "4a", 0, 0, 0], ["Bi", "4e", 0, 0.333, 0.25], ["Cu", "4e", 0, 0.6687, 0.25], ["F", "8f", 0.1366, 0.4955, 0.6344], ["F", "8f", 0.1603, 0.181, 0.6299], ["F", "8f", 0.234, 0.1703, 0.1347]], "relaxed_in": "r²SCAN", "starting_structure": "a calculated one from the Alexandria database"}, "values": {"infrared_active_lines": 27, "strongest_line_cm-1": null, "as_calculated_for_the_unstable_structure": {"strongest_line_cm-1": 235, "its_intensity_km_per_mol": 510, "total_intensity_km_per_mol": 2339, "highest_polar_longitudinal_frequency_cm-1": 528, "lines": [{"frequency_cm-1": -138, "symmetry": "Bg", "relative_intensity": null, "raman_active": true, "kinetic_energy": "F 98%", "motion": "stretches Cu–F antisymmetrically"}, {"frequency_cm-1": -118, "symmetry": "Bu (⊥ b)", "relative_intensity": 39, "raman_active": false, "kinetic_energy": "F 96%", "motion": "stretches Cu–F antisymmetrically"}, {"frequency_cm-1": -67, "symmetry": "Bu (⊥ b)", "relative_intensity": 3, "raman_active": false, "kinetic_energy": "F 73%"}, {"frequency_cm-1": -45, "symmetry": "Bg", "relative_intensity": null, "raman_active": true, "kinetic_energy": "Bi 65%, F 29%"}, {"frequency_cm-1": 41, "symmetry": "Bg", "relative_intensity": null, "raman_active": true, "kinetic_energy": "Bi 55%, F 28%, Cu 16%"}, {"frequency_cm-1": 44, "symmetry": "Ag", "relative_intensity": null, "raman_active": true, "kinetic_energy": "Bi 63%, F 23%"}, {"frequency_cm-1": 58, "symmetry": "Bu (⊥ b)", "relative_intensity": 0, "raman_active": false, "kinetic_energy": "Ag 61%, F 35%"}, {"frequency_cm-1": 64, "symmetry": "Au (∥ b)", "relative_intensity": 0, "raman_active": false, "kinetic_energy": "F 54%, Ag 45%"}, {"frequency_cm-1": 64, "symmetry": "Bu (⊥ b)", "relative_intensity": 2, "raman_active": false, "kinetic_energy": "Ag 53%, Bi 27%, F 18%"}, {"frequency_cm-1": 69, "symmetry": "Bg", "relative_intensity": null, "raman_active": true, "kinetic_energy": "F 54%, Cu 26%, Bi 20%", "motion": "shifts CuF₆ groups"}, {"frequency_cm-1": 71, "symmetry": "Au (∥ b)", "relative_intensity": 0, "raman_active": false, "kinetic_energy": "Ag 90%"}, {"frequency_cm-1": 92, "symmetry": "Au (∥ b)", "relative_intensity": 2, "raman_active": false, "kinetic_energy": "Ag 49%, F 41%"}, {"frequency_cm-1": 95, "symmetry": "Bu (⊥ b)", "relative_intensity": 0, "raman_active": false, "kinetic_energy": "Ag 63%, F 18%, Bi 18%"}, {"frequency_cm-1": 98, "symmetry": "Au (∥ b)", "relative_intensity": 0, "raman_active": false, "kinetic_energy": "Ag 64%, Bi 18%, F 18%"}, {"frequency_cm-1": 118, "symmetry": "Bu (⊥ b)", "relative_intensity": 0, "raman_active": false, "kinetic_energy": "F 46%, Ag 38%"}, {"frequency_cm-1": 120, "symmetry": "Ag", "relative_intensity": null, "raman_active": true, "kinetic_energy": "F 81%"}, {"frequency_cm-1": 132, "symmetry": "Au (∥ b)", "relative_intensity": 4, "raman_active": false, "kinetic_energy": "F 77%, Ag 22%", "motion": "bends CuF₆ groups"}, {"frequency_cm-1": 133, "symmetry": "Bg", "relative_intensity": null, "raman_active": true, "kinetic_energy": "F 87%"}, {"frequency_cm-1": 141, "symmetry": "Bu (⊥ b)", "relative_intensity": 2, "raman_active": false, "kinetic_energy": "Cu 39%, F 31%, Ag 25%"}, {"frequency_cm-1": 147, "symmetry": "Bg", "relative_intensity": null, "raman_active": true, "kinetic_energy": "F 53%, Cu 42%"}, {"frequency_cm-1": 152, "symmetry": "Ag", "relative_intensity": null, "raman_active": true, "kinetic_energy": "F 92%", "motion": "bends CuF₆ groups"}, {"frequency_cm-1": 161, "symmetry": "Au (∥ b)", "relative_intensity": 0, "raman_active": false, "kinetic_energy": "F 91%", "motion": "bends CuF₆ groups"}, {"frequency_cm-1": 162, "symmetry": "Bu (⊥ b)", "relative_intensity": 11, "raman_active": false, "kinetic_energy": "F 54%, Bi 24%, Cu 18%"}, {"frequency_cm-1": 163, "symmetry": "Bg", "relative_intensity": null, "raman_active": true, "kinetic_energy": "F 48%, Bi 29%, Cu 23%"}, {"frequency_cm-1": 190, "symmetry": "Bu (⊥ b)", "relative_intensity": 0, "raman_active": false, "kinetic_energy": "F 62%, Cu 31%", "motion": "bends CuF₆ groups"}, {"frequency_cm-1": 191, "symmetry": "Ag", "relative_intensity": null, "raman_active": true, "kinetic_energy": "F 77%, Cu 16%", "motion": "bends CuF₆ groups"}, {"frequency_cm-1": 197, "symmetry": "Au (∥ b)", "relative_intensity": 12, "raman_active": false, "kinetic_energy": "F 41%, Cu 36%, Bi 18%"}, {"frequency_cm-1": 206, "symmetry": "Ag", "relative_intensity": null, "raman_active": true, "kinetic_energy": "F 75%, Cu 17%", "motion": "bends CuF₆ groups"}, {"frequency_cm-1": 207, "symmetry": "Bg", "relative_intensity": null, "raman_active": true, "kinetic_energy": "F 74%, Cu 25%", "motion": "bends CuF₆ groups"}, {"frequency_cm-1": 222, "symmetry": "Bu (⊥ b)", "relative_intensity": 71, "raman_active": false, "kinetic_energy": "F 86%", "motion": "stretches Cu–F antisymmetrically"}, {"frequency_cm-1": 229, "symmetry": "Bg", "relative_intensity": null, "raman_active": true, "kinetic_energy": "F 93%"}, {"frequency_cm-1": 235, "symmetry": "Au (∥ b)", "relative_intensity": 100, "raman_active": false, "kinetic_energy": "F 69%, Cu 28%", "motion": "stretches Bi–F"}, {"frequency_cm-1": 235, "symmetry": "Ag", "relative_intensity": null, "raman_active": true, "kinetic_energy": "F 74%, Cu 22%", "motion": "bends CuF₆ groups"}, {"frequency_cm-1": 260, "symmetry": "Bu (⊥ b)", "relative_intensity": 34, "raman_active": false, "kinetic_energy": "F 87%", "motion": "bends CuF₆ groups"}, {"frequency_cm-1": 263, "symmetry": "Bg", "relative_intensity": null, "raman_active": true, "kinetic_energy": "F 94%", "motion": "bends CuF₆ groups"}, {"frequency_cm-1": 275, "symmetry": "Ag", "relative_intensity": null, "raman_active": true, "kinetic_energy": "F 91%", "motion": "stretches Cu–F antisymmetrically"}, {"frequency_cm-1": 288, "symmetry": "Au (∥ b)", "relative_intensity": 24, "raman_active": false, "kinetic_energy": "F 90%", "motion": "stretches Cu–F antisymmetrically"}, {"frequency_cm-1": 292, "symmetry": "Ag", "relative_intensity": null, "raman_active": true, "kinetic_energy": "F 92%", "motion": "stretches Cu–F antisymmetrically"}, {"frequency_cm-1": 306, "symmetry": "Bu (⊥ b)", "relative_intensity": 62, "raman_active": false, "kinetic_energy": "F 87%"}, {"frequency_cm-1": 308, "symmetry": "Bg", "relative_intensity": null, "raman_active": true, "kinetic_energy": "F 92%", "motion": "stretches Bi–F"}, {"frequency_cm-1": 310, "symmetry": "Au (∥ b)", "relative_intensity": 0, "raman_active": false, "kinetic_energy": "F 98%"}, {"frequency_cm-1": 334, "symmetry": "Ag", "relative_intensity": null, "raman_active": true, "kinetic_energy": "F 96%", "motion": "bends CuF₆ groups"}, {"frequency_cm-1": 349, "symmetry": "Bu (⊥ b)", "relative_intensity": 25, "raman_active": false, "kinetic_energy": "F 96%", "motion": "stretches Bi–F"}, {"frequency_cm-1": 349, "symmetry": "Au (∥ b)", "relative_intensity": 4, "raman_active": false, "kinetic_energy": "F 95%", "motion": "bends CuF₆ groups"}, {"frequency_cm-1": 373, "symmetry": "Bg", "relative_intensity": null, "raman_active": true, "kinetic_energy": "F 85%", "motion": "stretches Bi–F"}, {"frequency_cm-1": 406, "symmetry": "Au (∥ b)", "relative_intensity": 6, "raman_active": false, "kinetic_energy": "F 99%"}, {"frequency_cm-1": 409, "symmetry": "Ag", "relative_intensity": null, "raman_active": true, "kinetic_energy": "F 100%", "motion": "bends CuF₆ groups"}, {"frequency_cm-1": 435, "symmetry": "Ag", "relative_intensity": null, "raman_active": true, "kinetic_energy": "F 99%", "motion": "stretches Cu–F"}, {"frequency_cm-1": 442, "symmetry": "Au (∥ b)", "relative_intensity": 5, "raman_active": false, "kinetic_energy": "F 99%", "motion": "stretches Bi–F"}, {"frequency_cm-1": 469, "symmetry": "Bu (⊥ b)", "relative_intensity": 50, "raman_active": false, "kinetic_energy": "F 64%, Cu 35%", "motion": "stretches Cu–F antisymmetrically"}, {"frequency_cm-1": 482, "symmetry": "Bg", "relative_intensity": null, "raman_active": true, "kinetic_energy": "F 65%, Cu 34%", "motion": "stretches Cu–F antisymmetrically"}]}}, "ground_state": {"method": "r²SCAN", "program": "dft", "energy_above_hull_meV_per_atom": 105, "magnetic_order": "antiferromagnetic"}, "notes_on_the_results": {"notes": ["No line or strength counts as a value, since the structure is unstable.", "The Born charges, as means over directions and each element's atoms, are 1.40 for Ag, 4.04 for Bi, 2.12 for Cu and −1.26 for F. A line's dipole needn't follow from the mean Born charges, since their principal values run from 2.95 to 4.88 for Bi, from 1.52 to 2.61 for Cu and from −2.13 to −0.50 for F.", "An imaginary frequency means that in r²SCAN the crystal would distort along that vibration. Moving the atoms along the vibration at 138i cm⁻¹ would lower the space group to P-1.", "The remaining notes are on the crystal's structure and ground state.", "The crystal's relaxation began in space group P-31c with 18 atoms in the primitive cell, and didn't keep that symmetry.", "Without a U, the gap in r²SCAN of a compound with moments on an open d shell can be several times too narrow."]}, "run_times": {"this_property": ["r²SCAN finite-difference Γ-point phonons with their ground state (18 atoms, 81 k-points, spin-polarised): 16 min on 16 vCPUs (Intel Xeon).", "r²SCAN single point with Berry-phase polarisation, 30 runs (18 atoms, 196 k-points, spin-polarised): 31 to 95 s each on 16 vCPUs, summing to 28 min.", "HSE06 single point (18 atoms, 30 k-points, spin-polarised): 88 s on 16 vCPUs (Intel Xeon).", "HSE06 DFPT permittivity and Born charges with their ground state (18 atoms, 30 k-points, further k-points of its own for the field's response, spin-polarised): 11 min on 32 vCPUs (Intel Xeon).", "Together these used 18 vCPU-hours."]}}